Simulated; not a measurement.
{"formula": "Tl2Hg3Te4", "space_group": "C2/c", "property": "relaxed structure and ground state", "method": {"name": "revPBE", "program": "dft", "in_general": "The crystal is relaxed with density functional theory in a plane-wave PAW code, using revPBE, a GGA functional, with spin. DFT starts from a learned potential's guess (PET-MAD or PET-OMat) where that lies near the starting structure, and from the starting structure too where the guess goes far. A few collinear magnetic orders are tried wherever a moment survives, and the relaxation keeps the starting symmetry unless such an order lowers it. All this is at 0 K, for perfectly ordered crystals, without zero-point energy, spin–orbit coupling, a Hubbard U or long-range dispersion forces.", "caveats": ["Spin–orbit coupling, which is left out, may narrow this gap. In our tests on 202 insulators with thallium, pooled over methods from PBE and r²SCAN to hybrids and G₀W₀, it took 0.15 eV off the gap in the median, and up to 1.0."]}, "values": {"volume_Å3_per_atom": 52.41, "density_g_per_cm3": 5.35, "formation_energy_eV_per_atom": -0.185, "band_gap_eV": 1.6, "least_direct_gap_eV": 1.6, "magnetic_order": "none"}, "structure": {"cell": {"a": 14.206, "b": 7.373, "c": 19.604, "beta": 113.25}, "sites": [["Tl", "8f", 0.2104, -0.057, 0.108], ["Hg", "4e", 0, -0.0303, 0.25], ["Hg", "8f", 0.0425, 0.5452, 0.6724], ["Te", "8f", 0.0858, 0.1791, 0.3873], ["Te", "8f", 0.1651, 0.2693, 0.7435]], "relaxed_in": "revPBE", "starting_structure": "a measured one from the Crystallography Open Database", "before_relaxation": {"space_group": "C2/c", "cell": {"a": 12.648, "b": 7.357, "c": 13.701, "beta": 117.48}, "sites": [["Tl", "8f", 0.1516, 0.0912, 0.0383], ["Hg", "4e", 0, 0.1381, 0.25], ["Hg", "8f", 0.0692, 0.3858, 0.6519], ["Te", "8f", 0.1053, 0.3702, 0.4337], ["Te", "8f", 0.185, 0.0987, 0.7702]]}}, "measured": ["The calculation began from the structure of COD 4000819 (Johnsen et al., Chemistry of Materials, 2011, doi:10.1021/cm2019857)."], "notes_on_the_results": {"notes": ["Relaxed Tl₂Hg₃Te₄: space group C2/c, 18 atoms in the primitive cell, 52.41 Å³ per atom, 5.35 g/cm³", "Neighbours: Tl has 3 Te (1 at 3.36, 1 at 3.46 and 1 at 3.47 Å) [distorted TlTe₃ trigonal pyramid; 1 more Te at 4.08 Å]. Hg1 has 4 Te (2 at 2.92 and 2 at 2.98 Å) [HgTe₄ tetrahedron, angles 107 to 116°]. Hg2 has 2 Te at 2.67 and 2.68 Å (174° apart). Te1 has 2 Hg at 2.67 and 2.92 Å (92° apart) and 1 Tl at 3.46 Å. Te2 has 2 Hg at 2.68 and 2.98 Å (96° apart) and 2 Tl at 3.36 and 3.47 Å. The shortest Hg–Hg distance is 3.69 Å.", "The strongest bonds, judged by their lengths, form layers, and the shortest contact between those is Tl–Te at 4.08 Å.", "DFT ends in this structure both from the starting structure and from a learned potential's guess.", "Formation energy: −0.185 eV per atom, from hcp Tl (space group P6_3/mmc), fcc Hg (space group Fm-3m; revPBE puts this form 1 meV per atom lower than α-Hg) and trigonal Te (space group P3_121).", "Magnetism: no moments survive from a start with parallel spins.", "Band gap (revPBE): 1.60 eV, direct, at the zone-boundary point k = (0.5, 0.5, 0). Spin–orbit coupling, which is left out, may narrow this gap. In our tests on 202 insulators with thallium, pooled over methods from PBE and r²SCAN to hybrids and G₀W₀, it took 0.15 eV off the gap in the median, and up to 1.0. Here k is in the reciprocal axes of the conventional cell."]}, "run_times": {"this_calculation": ["revPBE single point, 2 runs (18 atoms, 15 k-points, spin-polarised): 18 to 20 s each on 4 vCPUs (AMD EPYC).", "revPBE relaxation, 4 runs (18 atoms): from 6 s (24 k-points, 2 steps) to 91 s (32 k-points, 21 steps) on 16 vCPUs, summing to 2.0 min.", "revPBE relaxation (18 atoms, 15 k-points, 16 steps): 61 s on 4 vCPUs (AMD EPYC).", "revPBE single point with band energies, 3 runs (18 atoms, 15 k-points): from 15 s (bands at 30 k-points) to 20 s (bands at 29 k-points) on 16 vCPUs, summing to 53 s.", "Together these used 54 vCPU-minutes."]}}